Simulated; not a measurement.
{"formula": "Hf4ZnPN2", "space_group": "P-6m2", "property": "optical response and colour of a metal", "method": {"name": "r²SCAN", "program": "dft", "known_error": "In our tests on 21 metals, its reflectance near 633 nm missed the measured one by 4 percentage points in the median, but by 19 to 28 in copper, TiN and AuAl₂, and in an earlier test by 38 in VN."}, "notes": ["The spectrum is that of independent particles, without local fields or spin–orbit coupling. The free electrons' damping isn't calculated, but taken as 0.1 eV. The transitions between bands are smeared by 0.1 eV, and their lifetimes, which would smooth peaks and dips, are left out.", "A reflectance is a flat surface's at normal incidence, and the colour is that of its mirror reflection in daylight. They and ε are means over polarisations. The film is free-standing and has that mean ε, and the sunlight is AM1.5G. The sphere is far smaller than the wavelength, and a value for a range is a mean over photon energy. The dip is the lowest clear local minimum from 390 to 750 nm, and its place is only rough.", "The lowest plasmon is taken as the first energy at which ε₁ rises through zero with an ε₂ under 2, or under 5 if that zero is sharp. The strongest peak of energy loss can lie far higher. Over 8 eV ε₁ often grazes zero, so the plasmon can be many eV wide, and another zero could have counted. Its energy hasn't been tested against measurement."], "values": {"unscreened_plasma_energy_of_free_electrons_eV": 3.36, "least_unscreened_plasma_energy_over_polarisations_eV": 2.74, "polarisation_of_plasmon_and_onset": "across c", "lowest_plasmon_eV": 17.79, "interband_onset_eV": null, "reflectance_percent": {"450 nm": 50, "550 nm": 53, "633 nm": 54, "650 nm": 54}, "permittivity_at_633_nm": {"ε1": 0.81, "ε2": 21}, "dip_in_reflectance": {"wavelength_nm": 400, "reflectance_percent": 43}, "interband_ε2": {"0.5 eV": 37, "0.75 eV": 43, "1 eV": 37, "1.25 eV": 35, "1.5 eV": 26, "2 eV": 20, "3 eV": 12, "5 eV": 6.1}, "colour_CIELAB": {"L*": 78, "a*": 0, "b*": 4, "C*": 4}, "sunlight_absorbed_by_an_opaque_piece_percent": 44, "daylight_through_a_10_nm_film_percent": 25, "width_of_hyperbolic_range_eV": 0.0, "absorption_of_a_small_sphere_in_water_um2_per_um3": {"400 to 700 nm": 16, "700 to 1350 nm": 4.9}, "mean_interband_ε2_from_800_to_2500_nm": 37}, "structure": {"cell": {"a": 3.295, "c": 12.81}, "sites": [["Hf", "2g", 0, 0, 0.3621], ["Hf", "2h", "1/3", "2/3", 0.1705], ["Zn", "1a", 0, 0, 0], ["P", "1d", "1/3", "2/3", 0.5], ["N", "2i", "2/3", "1/3", 0.2634]], "relaxed_in": "r²SCAN", "starting_structure": "a calculated one from the Open Quantum Materials Database"}, "ground_state": {"method": "r²SCAN", "program": "dft", "energy_above_hull_meV_per_atom": 124, "magnetic_order": "none"}, "notes_on_the_results": {"notes": ["The free electrons' plasma energy is 3.36 eV (3.6 across c and 2.7 along c). The plasmon is given for light polarised across c, where the crystal conducts best. That polarisation's ε₁ first rises through zero at 0.50 eV, but with an ε₂ of 50 that is too damped to count as a plasmon. The lowest zero that is sharp, or has little loss, is the plasmon at 17.79 eV.", "Up to 8 eV, the mean ε₂ of the transitions between bands has a local peak of 45 at 0.7 eV. For light polarised across c, the ε₂ of the transitions between bands is already over 1 at 0.3 eV, the lowest energy that is looked at, so no onset is given. A clear window, in which it stays under 1 just above the plasmon, is looked for only where the plasmon lies under 5 eV.", "At 633 nm, by axis, ε is −0.28 + 20i across c and 3.0 + 23i along c.", "Between 0.5 and 5 eV, a small sphere of it in water absorbs with its most prominent peak at 3.00 eV, where its cross-section for each volume is 24 μm² per μm³ and ε is 0.22 + 11i for the polarisation that absorbs most. By 5 eV that cross-section has risen further, to 58. The sphere's plasmon needs ε₁ near −3.5 and a small ε₂.", "From 1.33 eV to 2.83 eV, ε₁ is negative for one polarisation and positive for another, and that is the widest of several such stretches. But to count as hyperbolic it has to be larger in size than ε₂ in both, and no such range is 0.05 eV wide. Within that stretch it comes nearest at 1.53 eV, where ε is −6.1 + 26i across c and 5.1 + 22i along c."]}, "run_times": {"this_property": ["r²SCAN single point with independent-particle optics (8 atoms, 676 k-points, 124 bands, k·p interpolation between the k-points): 1.7 min on 4 vCPUs (Intel Xeon)."]}}